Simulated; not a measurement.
{"formula": "Sc3Cu2Ag3", "space_group": "P-62m", "property": "Bader charges", "method": {"name": "r²SCAN, with Bader's analysis of the density", "program": "our DFT code", "known_error": "In our tests on over 100 crystals, our DFT code's and VASP's mean charges of an element differed by 0.01 e in the median, and by about 0.3 e at most, in perchlorates, where our DFT code's match a calculation with all the electrons."}, "notes": ["A Bader charge is not an oxidation state: in a salt it's usually smaller, and in an alloy it also counts how the atoms share the space.", "Our own script averages the atoms' charges, and gives any maximum of the density on a bond between two like atoms of a non-metal or metalloid to those atoms.", "Electrons between the atoms, as in an electride, count as an atom's unless the density has a maximum there."], "values": {"mean_charges_e": {"Sc": 1.57, "Cu": -1.15, "Ag": -0.8}, "mean_basin_volumes_Å3": {"Sc": 11.4, "Cu": 19.4, "Ag": 23.6}}, "structure": {"cell": {"a": 7.05, "c": 3.341}, "sites": [["Sc", "3f", 0.4125, 0, 0], ["Cu", "2d", "1/3", "2/3", 0.5], ["Ag", "3g", 0.7652, 0, 0.5]], "relaxed_in": "r²SCAN", "starting_structure": "a calculated one from the Alexandria database"}, "ground_state": {"method": "r²SCAN", "program": "our DFT code", "energy_above_hull_meV_per_atom": 48, "magnetic_order": "none"}, "run_times": {"this_property": ["Our DFT code, r²SCAN single point with Bader charges (8 atoms, 735 k-points): 24 s on 4 vCPUs (Intel Xeon)."]}}